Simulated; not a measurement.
{"formula": "NiIn3", "space_group": "Cmcm", "property": "electric field gradients and quadrupole couplings", "method": {"name": "r²SCAN", "program": "our DFT code", "known_error": "In our tests on 74 crystals, 83 quadrupole couplings of various elements lay typically 10% from the measured ones, and within 25% four times in five, though small ones can be far off."}, "notes": ["The gradients are for atoms at rest. Vzz is the tensor's principal value of largest size. A coupling is the size of eQVzz/h, for the isotope's tabulated quadrupole moment Q (Stone, IAEA, INDC(NDS)-0833, 2021). A site's number counts its element's sites in the structure's order.", "Spin–orbit coupling is left out, which can move the gradients at and beside In. In our tests it moved some heavy elements' by next to nothing, and Bi's in Bi₂Se₃ by over half.", "The gradient at Ni is less sure than the known error says. In our repeats of gradients over 0.3 × 10²¹ V/m² that passed our other checks, our DFT code's and VASP's sizes differed by over a quarter at 17 of 48 sites of Ni and 12 of 44 of Ir, against 4% of all others."], "caution": "Some of these results are doubtful; see the notes after them.", "values": {"sites": {"Ni": {"Vzz_1e21_V_per_m2": -1.29, "asymmetry": 0.49, "isotope": "61Ni", "quadrupole_coupling_size_MHz": 5.05, "highest_NQR_line_MHz": 2.62}, "In1": {"Vzz_1e21_V_per_m2": -13.2, "asymmetry": 0.91, "Vzz_axis": "along b (towards a neighbouring Ni)", "isotope": "115In", "quadrupole_coupling_size_MHz": 246, "highest_NQR_line_MHz": 38.1}, "In2": {"Vzz_1e21_V_per_m2": 2.39, "asymmetry": 0.56, "Vzz_axis": "towards a neighbouring In", "isotope": "115In", "quadrupole_coupling_size_MHz": 44.7, "highest_NQR_line_MHz": 7.26}}}, "structure": {"cell": {"a": 4.006, "b": 9.605, "c": 8.327}, "sites": [["Ni", "4c", 0, 0.2227, 0.25], ["In", "4c", 0, 0.9389, 0.25], ["In", "8f", 0, 0.3545, 0.5512]], "relaxed_in": "r²SCAN", "starting_structure": "a calculated one from the Alexandria database"}, "ground_state": {"method": "r²SCAN", "program": "our DFT code", "energy_above_hull_meV_per_atom": 70, "magnetic_order": "none"}, "notes_on_the_results": {"notes": ["At In2, a coarser mesh of k-points changes the gradient by 6%.", "By Löwdin's projections, In1's p orbital along the axis of Vzz holds 0.72 electrons, and the two across it 0.53 each on average; In2's p orbital along the axis of Vzz holds 0.68 electrons, and the two across it 0.72 each on average. These counts move charge from anions to cations, so they compare only between sites with like neighbours, and to about 0.03 electron. In our tests an imbalance of under 0.2 electron followed the gradient poorly.", "At Ni, a coarser mesh of k-points may change the gradient by up to a quarter, or by 0.04 × 10²¹ V/m² where it is small.", "Where the asymmetry is near 1, Vzz's sign and axis say little.", "The remaining notes are on the crystal's structure and ground state.", "The crystal's relaxation began in space group P2_1/m with 8 atoms in the primitive cell, and ended within 0.03 Å of the higher symmetry of space group Cmcm.", "Another structure of this formula, one built by analogy with a form of NiAl₃, in space group Pnma, lies 18 meV per atom below the crystal."]}, "run_times": {"this_property": ["Our DFT code, r²SCAN single point with electric field gradients, 2 runs (8 atoms): 26 s (1,170 k-points) and 62 s (2,464 k-points) on 16 vCPUs (Intel Xeon).", "Our DFT code, r²SCAN single point (8 atoms, 560 k-points): 21 s on 16 vCPUs (Intel Xeon).", "Together these used 29 vCPU-minutes."]}}